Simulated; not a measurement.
{"film": "amorphous InGaZnO₄ of low density (5.53 g/cm³)", "defect": "one added H", "method": "Plane-wave PAW DFT in VASP 6.6.1, with the potentials In_d, Ga_d_GW, Zn, O and H, at 450 eV, in a periodic amorphous cell of about 72 metal atoms, made self-consistent at the one k-point (¼, ¼, ¼). Each run begins with a rough one in PBEsol, which in a charged cell gives a BRMIX warning, as it starts from neutral atoms. Every run is a single point at a structure that r²SCAN relaxed in our DFT code, in a cell that a learned potential had quenched. A defect's structure is a minimum from a search about one site. It needn't be the lowest there, nor its charge the stable one. The cell has one defect for about 100 O, and a uniform background cancels any charge. Its O are matched to the perfect film's by the least movement, which also names any vacant site, and a distance from the defect is from the nearest of that site and its H. r²SCAN and LAK are meta-GGAs, and HSE06 is a screened hybrid. A quadrupole coupling, as NMR sees it, is C_Q = eQV_zz/h, where V_zz is the largest principal value in size of the electric field gradient at the nucleus, with the atoms at rest and no spin. η is that tensor's asymmetry, from 0 to 1, and near 1 the sign of C_Q means little. Q is 2.85783 for ²H, −25.58 for ¹⁷O, 772 for ¹¹⁵In, 107 for ⁷¹Ga and 122 for ⁶⁷Zn, in mb (Pyykkö, Mol. Phys. 116, 1328, 2018), the last good to 8%. The cores are frozen, so their polarisation is left out. The atoms described are any H, any hydroxyl's O, the nearest metal to any H on metal and, where electrons are trapped, the nearby metal or pair of metals whose spheres gain most s electrons in r²SCAN. Beside an H, those must also match the metals that hold the electrons in our DFT code. If that leaves no O or no metal, the most changed one is added, which is that within 4 Å whose 1s level the defect moves most, up or down. In, Ga and Zn count as bonded to O within 2.65, 2.35 and 2.5 Å, and to H within 2.45, 2.2 and 2.25, and H to O within 1.3.", "film's_making": "The film is modelled by 8 cubic, periodic and stoichiometric cells of 168 atoms, with no surface and no hydrogen of their own. A learned potential cooled each from a melt, at 10 K/ps from 1,900 to 700 K, in a swollen box that it then released, which left it less dense, with wider voids. r²SCAN relaxed the cells to zero pressure, though a cube keeps a shear stress of about 1 GPa, and aged them: it put a vacancy (neutral, and +2) or a proton at each O, or a hydride beside each metal atom, relaxed, undid that and relaxed again, and kept any form that was over 0.04 eV lower with no O–O or metal–metal bond. A wider search can still find lower ones. A sputtered or ALD film isn't made so, and its structure may differ.", "known_errors": "Against PySCF's r²SCAN with all electrons in 11 small molecules, the gradients at In, Ga and Zn were on average 10 to 12% too small with the usual potentials, and 2 to 4% with semicore ones, which free the next s and p shells. With either they were about 4% too small at O, and 3% too large at H. In four cells of amorphous InGaZnO₄, semicore potentials raised In's by 10%, Ga's by 9% and Zn's by 4%. No value here is corrected for that. In five defects' cells with the usual potentials, a cutoff of 600 eV or four k-points moved an element's in r²SCAN by under 1% on average. No larger cell was tried, and no second code has repeated a film.", "lab_check": "Against seven measured couplings of Zn, Ga and O in crystalline oxides and hydroxides, r²SCAN's median miss was 20%, which misses our bar of 15%, LAK's 20% and HSE06's 18%. r²SCAN's were 20 to 26% too small at three Ga, 43% at the one Zn, and up to 17% too large at three O. With semicore potentials, which we tried afterwards, its median miss was 18%. We found none at In or H, or in a film.", "series": "Quadrupole couplings: added H atoms in amorphous InGaZnO₄ of low density (5.53 g/cm³)", "cell": {"name": "cell 3, site 84", "atoms_with_no_defect": "In24 Ga24 Zn24 O96", "side_Å": 13.13, "film's_density_g/cm³": 5.53}, "charge": "+1", "hydrogen_is": "a hydroxyl", "atoms_within_4_Å_of_the_defect_or_described_below,_by_their_numbers_in_this_cell,_xyz_in_Å": "H 168: 0.00 0.00 0.00; O 107: -0.85 -0.59 0.01; O 99: 1.18 0.95 -0.12; Ga 36: -2.09 0.67 0.58; Ga 37: -0.17 -2.24 -0.65; Zn 71: 1.76 0.05 -1.78; O 127: 0.70 -1.63 -2.11; In 2: 0.20 2.77 -0.65; O 79: -1.43 0.94 2.32; O 158: -1.80 2.31 -0.13; O 84: 0.93 -0.71 2.72; In 15: 2.28 0.88 1.73; O 145: 0.85 -3.04 0.68; O 142: -0.41 2.13 -2.53; Ga 38: -0.84 -0.60 3.21; O 126: 3.40 -0.91 1.34; O 125: -3.79 0.07 0.71; O 143: -1.40 -3.63 -0.56; In 1: 2.27 -2.49 2.07; O 167: 3.60 -0.54 -1.54; O 72: 1.35 2.55 2.75", "about_this_form": ["The film doesn't go back once this defect is undone, so its changes include a lasting rearrangement."], "nuclei": [{"nucleus": "²H of atom 168", "is": "a hydroxyl's H", "neighbours_(and_how_many_O_each_metal_has)": "nearest O at 1.033 and 1.51 Å; its O has Ga at 1.86 Å (4 O), Ga at 1.90 Å (4 O)", "C_Q_MHz": {"r²SCAN": 0.126, "LAK": 0.121, "HSE06": 0.125}, "η": {"r²SCAN": 0.28, "LAK": 0.3, "HSE06": 0.28}}, {"nucleus": "¹⁷O of atom 107", "is": "a hydroxyl's O", "neighbours_(and_how_many_O_each_metal_has)": "Ga at 1.86 Å (4 O), Ga at 1.90 Å (4 O); H at 1.033 Å", "from_the_defect_Å": 1.03, "in_the_perfect_film": "Ga at 1.85 Å (4 O), Ga at 1.88 Å (4 O), Ga at 1.93 Å (4 O)", "moved_from_there_Å": 0.66, "in_the_perfect_film_in_r²SCAN": {"C_Q_MHz": 5.99, "η": 0.31}, "C_Q_MHz": {"r²SCAN": 6.92, "LAK": 6.64, "HSE06": 7.09}, "η": {"r²SCAN": 0.04, "LAK": 0.12, "HSE06": 0.05}}, {"nucleus": "¹¹⁵In of atom 2", "is": "the most changed metal within 4 Å", "neighbours": "O at 2.02, 2.07, 2.12, 2.13 and 2.64 Å; nearest metal Zn at 3.03 Å", "from_the_defect_Å": 2.85, "in_the_perfect_film": "O at 2.07, 2.07, 2.16, 2.17 and 2.22 Å; nearest metal Zn at 2.96 Å", "moved_from_there_Å": 0.1, "in_the_perfect_film_in_r²SCAN": {"C_Q_MHz": -119, "η": 0.64}, "C_Q_MHz": {"r²SCAN": -305, "LAK": -302, "HSE06": -323}, "η": {"r²SCAN": 0.25, "LAK": 0.25, "HSE06": 0.22}}], "other_atoms_within_4_Å": {"columns": "the atom (and its neighbours), its distance from the defect in Å, C_Q in MHz in the perfect film in r²SCAN, the same here in r²SCAN, LAK and HSE06, and η here in r²SCAN", "rows": ["O 99 (In2Zn) 1.51 5.22 3.09 2.83 3.29 0.53", "Ga 36 (4 O) 2.27 23.3 14.3 14.4 14.8 0.96", "Ga 37 (4 O) 2.34 -16.9 -21.7 -21.8 -22.9 0.28", "Zn 71 (4 O) 2.50 21.2 14.9 15.3 15.2 0.26", "O 127 (GaZn2) 2.76 4.90 4.94 4.52 5.08 0.79", "O 79 (InGa2) 2.88 4.32 5.10 4.73 5.34 0.22", "O 158 (In3Ga) 2.93 -3.46 2.93 2.78 3.04 0.88", "O 84 (In3Ga) 2.96 -3.73 -3.33 -3.15 -3.43 0.28", "In 15 (6 O) 3.00 131 104 103 109 0.90", "O 145 (InGaZn) 3.23 4.85 5.22 4.66 5.45 0.66", "O 142 (In3) 3.33 5.06 4.30 3.88 4.57 0.39", "Ga 38 (4 O) 3.38 -24.1 37.8 37.8 38.8 0.52", "O 126 (In2Ga) 3.76 5.69 5.47 5.05 5.76 0.22", "O 125 (InGa2) 3.86 4.90 4.98 4.58 5.23 0.49", "O 143 (Ga2Zn) 3.93 4.00 4.60 4.11 4.84 0.74", "In 1 (5 O) 3.95 152 137 134 144 0.68", "O 167 (GaZn2) 3.95 5.04 5.16 4.75 5.32 0.55", "O 72 (In3Ga) 3.99 -2.58 -2.13 -1.99 -2.25 0.19"]}, "run_times": ["r²SCAN ground state, with core levels and field gradients, in VASP, 2 runs (168 to 169 atoms): 717 to 896 s each on 16 vCPUs (AMD EPYC).", "LAK ground state, with core levels and field gradients, in VASP (169 atoms): 812 s on 16 vCPUs (AMD EPYC).", "HSE06 ground state, with core levels and field gradients, in VASP (169 atoms): 3,693 s on 16 vCPUs (AMD EPYC)."]}